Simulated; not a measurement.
{"title": "Ge dissolved in Ta₂C", "series": ["Ge in conducting carbides, between the sites", "Ge in conducting carbides, on a metal's site", "Ge in conducting carbides, on a non-metal's site", "Guests in Ta₂C, between the sites", "Guests in Ta₂C, on the C site", "Guests in Ta₂C, on the Ta site"], "method": "Plane-wave PAW DFT in our DFT code, in a neutral periodic cell of the ideal crystal, of fixed size, at 0 K, with no zero-point energy or spin–orbit coupling. The learned potential PET-OMat-S 1.0 proposed starting structures, and gives none of the values. r²SCAN relaxed them with quicker settings: a 2×2×2 k-mesh, a smearing of 0.2 eV, coarser grids, larger cores for a host's late metals, and plane waves that fade out around 390 eV. r²SCAN's energies are single points at those structures, on a 6×6×6 mesh (interpolated from a coarser one) with that cutoff at 390 eV and a search for lower electronic and magnetic states, and are extrapolated from a smearing of 0.1 eV to none. PBEsol, RPBE and optB86b-vdW gave single points on the coarse mesh, with spin only where r²SCAN has moments and with those structures stretched to each one's own lattice, and take r²SCAN's correction for the mesh. Tantalum has 13 valence electrons.", "definitions": "A solution energy is that of putting one guest atom in the crystal, and is positive where that costs energy. The guest comes from diamond-cubic Ge. A removed host atom goes to a reservoir at either of two limits. Each is where the host meets that pure element (body-centred cubic Ta; diamond) or, if that comes first, where the other element's vacancies cost nothing. Each method has its own limits, which are named as in r²SCAN. These are outer bounds, which ignore antisites, the host's other compounds and any that the guest would form. A relaxation volume is by how much the defect would swell the crystal at a fixed shape (which the bulk modulus also assumes), from the cell's pressure. The strain energy is roughly what that swelling would take off the solution energy, and hasn't been taken off. A route's highest saddle includes the making of any vacancy, and so is its activation energy in equilibrium, along its easiest direction. Routes and sites that aren't listed aren't compared, and may be lower.", "known_errors": "These solution energies haven't been checked against measurements. Interstitials' barriers in compounds haven't been checked against measurements. In compounds, activation energies were on average 51% off the measured ones, and 9 of 10 were too high. That misses our mark for the values. In tests, a final mesh 1.6 times as dense moved 9 solution energies by 0.03 eV on average (0.9% of their size, and 0.06 eV at most). Cells of twice the size moved 15 solution energies by 0.05 eV on average (1.4% of their size, and 0.19 eV at most). VASP in our DFT code's place moved 9 solution energies by 0.01 eV on average (0.3% of their size, and 0.03 eV at most).", "host": {"name": "Ta₂C", "structure": "anti-CdI₂ type", "space_group": "P-3m1 (164)", "r²SCAN lattice constants, Å": [3.11, 3.11, 4.942], "r²SCAN bulk modulus, GPa": 270, "supercell": "108 sites, at least 11.85 Å from their images", "formation energy, eV per atom": {"r²SCAN": -0.73, "PBEsol": -0.67, "RPBE": -0.66, "optB86b-vdW": -0.66}, "r²SCAN mean Bader charges, e": {"Ta": 1.0, "C": -2.01}, "r²SCAN chemical potentials, in eV from the pure elements'": {"Ta-rich": {"Ta": 0.0, "C": -2.19}, "C-rich": {"Ta": -1.1, "C": 0.0}}}, "sites": {"on the Ta site": {"solution energy, eV": {"against pure Ta": {"r²SCAN": 3.53, "PBEsol": 3.18, "RPBE": 3.3, "optB86b-vdW": 3.22}, "Ta-rich": {"r²SCAN": 3.53, "PBEsol": 3.18, "RPBE": 3.3, "optB86b-vdW": 3.22}, "C-rich": {"r²SCAN": 2.43, "PBEsol": 2.18, "RPBE": 2.3, "optB86b-vdW": 2.23}}, "agreement": "r²SCAN, PBEsol, RPBE and optB86b-vdW put its value against pure Ta from 3.18 to 3.53 eV, a spread of 10% of r²SCAN's value.", "in r²SCAN": {"guest's nearest atoms' distances, Å": {"C": [2.58, 2.58, 2.58], "Ta": [2.69, 2.69, 2.69, 3.1, 3.1, 3.1, 3.1, 3.1, 3.11]}, "guest's Bader charge, e": -0.42, "guest's Bader volume, Å³": 17.5, "guest's moment, μB": 0.0, "relaxation volume, Å³": -0.4, "those distances in the perfect crystal, Å": {"C": [2.19, 2.19, 2.19]}, "guest's distance from the site, Å": 0.51, "largest move of a host atom, Å": 0.07, "strain energy of the fixed cell, eV": 0.0, "atoms around the guest (x y z from it, Å)": "C 1.58 -0.91 1.82; C 0.00 1.83 1.82; C -1.59 -0.91 1.82; Ta 1.58 0.91 -1.98; Ta 0.00 -1.82 -1.98; Ta -1.58 0.91 -1.98; Ta 3.05 -0.01 0.53; Ta 1.54 -2.64 0.53; Ta 1.51 2.65 0.53; Ta -1.52 2.65 0.53; Ta -1.54 -2.64 0.53; Ta -3.06 -0.01 0.53; Ta 1.53 0.88 3.02; Ta 0.00 -1.77 3.02; Ta -1.53 0.88 3.02"}}, "on the C site": {"solution energy, eV": {"against pure C": {"r²SCAN": 5.13, "PBEsol": 4.87, "RPBE": 4.99, "optB86b-vdW": 4.91}, "Ta-rich": {"r²SCAN": 2.94, "PBEsol": 2.87, "RPBE": 3.01, "optB86b-vdW": 2.92}, "C-rich": {"r²SCAN": 5.13, "PBEsol": 4.87, "RPBE": 4.99, "optB86b-vdW": 4.91}}, "agreement": "r²SCAN, PBEsol, RPBE and optB86b-vdW put its value against pure C from 4.87 to 5.13 eV, a spread of 5% of r²SCAN's value.", "in r²SCAN": {"guest's nearest atoms' distances, Å": {"Ta": [2.38, 2.38, 2.38, 2.38, 2.38, 2.38]}, "guest's Bader charge, e": -1.23, "guest's Bader volume, Å³": 15.8, "guest's moment, μB": 0.0, "relaxation volume, Å³": 13.5, "those distances in the perfect crystal, Å": {"Ta": [2.19, 2.19, 2.19, 2.19, 2.19, 2.19]}, "guest's distance from the site, Å": 0.0, "largest move of a host atom, Å": 0.19, "strain energy of the fixed cell, eV": 0.1, "atoms around the guest (x y z from it, Å)": "Ta 0.00 -1.96 -1.36; Ta 0.00 1.96 1.36; Ta -1.69 0.98 -1.36; Ta 1.70 0.98 -1.36; Ta -1.70 -0.98 1.36; Ta 1.70 -0.98 1.36; C -1.57 -2.72 0.00; C -3.14 0.00 0.00; C 1.57 -2.72 0.00; C -1.57 2.72 0.00; C 3.14 0.00 0.00; C 1.57 2.72 0.00"}}, "added, as an interstitial": {"solution energy, eV": {"r²SCAN": 5.01, "PBEsol": 4.35, "RPBE": 4.8, "optB86b-vdW": 4.49}, "agreement": "r²SCAN, PBEsol, RPBE and optB86b-vdW put it from 4.35 to 5.01 eV, a spread of 13% of r²SCAN's value.", "in r²SCAN": {"form": "The guest is on a site of C, 0.15 Å from its centre. An atom of C (2.6 Å from the guest) lies off the sites, 2.2 Å from an atom of Ta.", "guest's nearest atoms' distances, Å": {"Ta": [2.35, 2.35, 2.35, 2.42, 2.42, 2.42], "C": [2.57]}, "guest's Bader charge, e": -1.0, "guest's Bader volume, Å³": 15.0, "guest's moment, μB": 0.0, "relaxation volume, Å³": 16.1, "atoms around the guest (x y z from it, Å)": "Ta 0.00 2.01 1.23; Ta -1.74 -1.00 1.23; Ta 1.74 -1.00 1.23; Ta 1.66 0.96 -1.48; Ta 0.00 -1.91 -1.48; Ta -1.66 0.96 -1.48; C 0.00 0.00 -2.57; C 1.58 -2.72 -0.14; C -1.58 -2.72 -0.14; C 3.15 0.00 -0.14; C -3.15 0.00 -0.14; C 1.57 2.73 -0.14; C -1.57 2.73 -0.14", "strain energy of the fixed cell, eV": 0.15}}}, "compared": {"Ta-rich": {"lowest of these sites": {"r²SCAN": "C site", "PBEsol": "C site", "RPBE": "C site", "optB86b-vdW": "C site"}, "each route's highest saddle over the guest on its lowest site, eV": {"as an interstitial": {"r²SCAN": 5.5, "PBEsol": 5.05, "RPBE": 5.03, "optB86b-vdW": 5.07}, "by Ta vacancies": {"r²SCAN": 8.9, "PBEsol": 8.89, "RPBE": 8.22, "optB86b-vdW": 8.55}}, "lowest of these routes": {"r²SCAN": "as an interstitial", "PBEsol": "as an interstitial", "RPBE": "as an interstitial", "optB86b-vdW": "as an interstitial"}}, "C-rich": {"lowest of these sites": {"r²SCAN": "Ta site", "PBEsol": "Ta site", "RPBE": "Ta site", "optB86b-vdW": "Ta site"}, "each route's highest saddle over the guest on its lowest site, eV": {"as an interstitial": {"r²SCAN": 6.01, "PBEsol": 5.73, "RPBE": 5.74, "optB86b-vdW": 5.76}, "by Ta vacancies": {"r²SCAN": 7.21, "PBEsol": 7.57, "RPBE": 6.94, "optB86b-vdW": 7.25}}, "lowest of these routes": {"r²SCAN": "as an interstitial", "PBEsol": "as an interstitial", "RPBE": "as an interstitial", "optB86b-vdW": "as an interstitial"}}}, "run_times": ["r²SCAN relaxation of the perfect supercell, in our DFT code (108 atoms): 64 s on 16 vCPUs (AMD EPYC).", "r²SCAN single points at the full cutoff, on the fine mesh with a search for lower electronic states, and on the coarse mesh, in our DFT code (108 atoms): 641 s on 16 vCPUs (AMD EPYC).", "single points in PBEsol, RPBE, optB86b-vdW, in our DFT code (108 atoms): 114 s on 8 vCPUs (AMD EPYC).", "relaxations of a reference crystal or molecule in each functional, in our DFT code, 8 runs (1 to 8 atoms): 4 to 23 s each on 8 vCPUs (AMD EPYC).", "a search for single sites' forms with the learned potential PET-OMat-S 1.0, which only proposes structures, 2 runs (108 atoms): 54 to 55 s each on 4 vCPUs (Intel Xeon).", "r²SCAN relaxations of one site, in our DFT code, 2 runs (108 atoms): 71 to 79 s each on 8 vCPUs (AMD EPYC 9755).", "r²SCAN single points at the full cutoff, on the fine mesh with a search for lower electronic states, and on the coarse mesh, in our DFT code, 8 runs (108 to 109 atoms): 27 to 45 s each on one H100.", "single points in PBEsol, RPBE, optB86b-vdW, in our DFT code, 3 runs (108 to 109 atoms): 9 to 30 s each on one H100.", "a search for forms and paths with the learned potential PET-OMat-S 1.0, which only proposes structures, 2 runs (109 atoms): 1,157 to 1,240 s each on 8 vCPUs (AMD EPYC, Intel Xeon).", "a stretch of the search for the lowest path, which is many r²SCAN relaxations and elastic bands, in our DFT code, 2 runs (109 atoms): 261 to 430 s each on one H100.", "a search for forms and paths with the learned potential PET-MAD-S 1.6, which only proposes structures (109 atoms): 3,327 s on 8 vCPUs (AMD EPYC)."]}